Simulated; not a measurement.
{"material": "amorphous SiO₂/largely crystalline HfO₂ with an oxide layer of 75% Al and 25% Eu", "family": "dipole layers between amorphous silica and largely crystalline hafnia", "design": {"dopant": "Eu", "codopant": "Al", "share": 75}, "added_cations_1e14_per_cm2": {"Al": 5.44, "Eu": 1.81}, "method": "Learned potentials made this structure. NEP89 quenched the two films, and PET-MAD relaxed them, and then, with every mass set to 25 u, melted the middle of the stack at 5000 K, held it at 3200 K for 4.5 ps, cooled it to 1400 K in 9 ps and then to 100 K, and relaxed it. r²SCAN in VASP at 420 eV (PAW, Γ point, dipole correction) then relaxed it for up to 12 steps, towards 0.12 eV/Å. Atoms tagged 0 stayed where the potentials put them, and those tagged 2 moved as one body. A threshold shift is the vacuum step of a blank, which is the same stack with a layer of HfO₂, less this stack's. The learned potential is poor for open 4f shells, so it melted Y in place of Eu, and only the DFT relaxation tells the two apart. There Eu is trivalent, with its 4f electrons held in the core, so their levels are left out of the gap. Our DFT code has no PAW file of Eu, Gd or Yb with 4f in the core, so VASP calculated these cells. The undoped ones are our DFT code's.", "check_against_measurements": "This method missed its check: for six elements, differences between mean shifts were 0.32 V off, where 0.25 was allowed and predicting no change gives 0.44. That supports a large change's direction, and not its size. The other quantities are unchecked. Measured with Al alone, in other stacks: +40 mV for each 10¹⁴/cm² (Suarez-Segovia et al., IEEE Electron Device Letters), and +0.12 V for 0.56 nm of its oxide (Zheng et al., IEEE Transactions on Electron Devices, 2022). No measured shift was compared for Eu.", "limits": "There is no silicon channel, gate metal or fixed charge, and the layer was put at the interface by hand. The potentials have no explicit long-range electrostatics. PET-MAD's energies favour large dipoles more than r²SCAN's do, so it probably exaggerates differences between layers. The slab's free faces can set its gap. The melt's height is fixed by an assumed volume for each oxide, which the added thickness mostly repeats.", "note": "This is one small glass. Its step scatters from glass to glass by 0.6 to 1.2 V, depending on the layer, so only the mean of many is a prediction. A state's shares are of its weight inside VASP's PAW spheres, and another division would give other shares.", "zero_of_the_shifts": "The blank only adds HfO₂ to HfO₂, which should shift nothing, yet its vacuum step lies 0.26 ± 0.05 V from that of the stack with no layer, for an unknown cause. So the zero of these shifts is unsure by about that much, and those from the blank were mostly more negative than the measured ones.", "threshold_shift_of_all_cells_V": {"mean": 0.061, "standard_error": 0.088, "cells": 125, "mean_from_the_stack_with_no_layer": 0.329}, "r2SCAN": {"vacuum_step_hafnia_less_silica_eV": -1.823, "slab_gap_eV": 4.088, "highest_filled_state_shares": {"O": 0.93, "Si": 0.0, "Hf": 0.06, "Al": 0.0, "Eu": 0.01}, "lowest_empty_state_shares": {"O": 0.14, "Si": 0.0, "Hf": 0.86, "Al": 0.0, "Eu": 0.0}, "threshold_shift_V": 0.147, "largest_force_left_eV_per_angstrom": 0.156, "dopants": {"Al": {"effective_coordination_number": 4.09, "oxygen_bond_angstrom": 1.794, "share_of_its_oxygens_on_Si": 0.45, "share_of_its_oxygens_on_Hf": 0.55}, "Eu": {"effective_coordination_number": 4.73, "oxygen_bond_angstrom": 2.282, "share_of_its_oxygens_on_Si": 0.3, "share_of_its_oxygens_on_Hf": 0.5}}, "Si_O_Si_bridges": 42, "oxygens_on_one_Si": 12, "O_O_bonds": 0}, "structure_from_the_learned_potentials": {"cell_angstrom": [10.5, 10.5, 29.0], "elements": "O O O O Si O O Si Si Si O O Si O O O O Si Si O O O O O Si Si O Si O O O O O Si Si Si O Si Si Si Si O O O O O O Si O O O O O O O O O O Si Si Si O O Si O O Si O O O Si O O O Hf O O Hf O O O Hf O O Hf O Hf Hf O O O O Hf Hf Hf O O O Hf Hf O O O O O O O Hf Hf Hf Hf O O Hf Hf O O O O Hf O O Hf Hf O Hf O Hf O O O Hf O O O O O O Hf O O O O O O O Al O O O Eu Al O Eu O O O Al O Al O Al O Al", "tags": "01001011111001110110111010011010100000000111001001101010000100000110111021211212122221222112111221122222221111111222111112112112121212122222121111111111111111111111", "positions_angstrom": [[6.782, 2.084, 7.648], [7.32, 8.111, 10.741], [2.41, 1.189, 8.446], [6.141, 0.869, 5.409], [9.859, 4.972, 14.462], [6.708, 7.78, 6.677], [3.028, 9.595, 13.328], [10.431, 1.938, 11.099], [10.113, 4.919, 9.924], [6.966, 8.823, 12.194], [3.117, 3.858, 13.012], [4.824, 8.987, 5.53], [7.979, 6.825, 7.095], [2.825, 2.27, 15.576], [5.025, 6.042, 9.874], [9.819, 7.775, 11.04], [10.348, 5.186, 8.331], [2.414, 0.463, 9.897], [8.579, 7.296, 10.053], [9.706, 1.882, 8.051], [1.403, 1.331, 10.827], [8.088, 9.229, 13.248], [8.656, 5.656, 10.225], [5.014, 4.557, 7.846], [5.237, 0.861, 11.227], [10.426, 5.354, 6.715], [1.465, 5.712, 6.263], [0.198, 6.759, 12.022], [2.046, 9.421, 9.533], [2.702, 5.34, 8.541], [0.684, 5.637, 10.932], [10.083, 3.88, 6.159], [10.16, 3.372, 10.396], [9.359, 0.531, 8.885], [7.016, 2.098, 6.036], [4.957, 0.007, 6.137], [5.346, 5.989, 5.587], [6.513, 0.741, 8.506], [1.21, 9.049, 8.169], [5.143, 7.518, 6.197], [9.977, 2.309, 6.505], [6.106, 7.546, 12.839], [10.131, 1.922, 12.674], [9.814, 6.053, 13.23], [9.336, 6.486, 6.22], [7.905, 10.429, 8.524], [3.809, 0.422, 10.666], [2.366, 6.455, 7.414], [0.948, 1.643, 6.17], [5.969, 10.122, 11.984], [6.15, 1.256, 9.972], [7.331, 5.355, 7.284], [8.632, 9.993, 16.206], [8.602, 1.874, 5.696], [3.916, 3.738, 10.32], [1.222, 7.476, 7.959], [6.362, 3.542, 5.636], [3.753, 7.246, 7.06], [2.174, 0.802, 6.85], [2.948, 8.075, 12.866], [5.979, 4.816, 6.565], [10.334, 9.829, 8.444], [5.356, 10.391, 7.735], [4.13, 4.898, 9.162], [1.809, 9.721, 6.822], [1.422, 7.498, 12.764], [4.291, 3.672, 11.917], [3.577, 0.885, 6.029], [9.384, 0.886, 10.445], [5.162, 5.019, 12.4], [9.412, 2.118, 14.086], [8.545, 7.534, 8.415], [7.62, 5.598, 21.765], [0.494, 6.436, 17.956], [2.368, 6.718, 22.061], [2.361, 4.205, 19.53], [2.669, 5.289, 15.89], [9.37, 1.466, 22.062], [9.353, 6.886, 20.039], [7.618, 8.125, 21.572], [7.832, 6.696, 17.952], [4.118, 4.134, 23.161], [4.11, 2.877, 21.578], [5.868, 8.09, 23.524], [2.368, 1.469, 22.063], [7.998, 1.31, 14.351], [5.87, 6.716, 22.056], [4.117, 9.383, 23.159], [2.371, 5.284, 23.591], [0.577, 1.096, 18.031], [2.866, 10.069, 16.472], [0.615, 8.124, 21.575], [7.805, 8.082, 19.419], [2.497, 0.338, 18.189], [4.17, 3.282, 19.547], [5.871, 5.282, 23.585], [0.616, 2.875, 21.58], [7.273, 9.865, 18.649], [5.853, 0.698, 18.128], [5.869, 1.466, 22.061], [9.369, 2.839, 23.533], [2.366, 8.091, 23.531], [5.868, 0.03, 23.588], [2.369, 0.032, 23.589], [4.118, 0.352, 21.769], [7.618, 2.874, 21.577], [7.112, 4.24, 17.444], [2.33, 5.405, 17.829], [7.661, 3.247, 19.301], [0.632, 2.83, 19.285], [3.933, 8.091, 19.45], [9.664, 9.157, 18.927], [8.773, 3.681, 14.139], [0.618, 9.38, 23.16], [7.619, 9.379, 23.158], [9.369, 0.029, 23.589], [4.275, 4.265, 17.653], [5.883, 7.267, 19.697], [5.917, 1.798, 19.821], [9.151, 0.31, 17.874], [5.903, 4.414, 19.641], [7.619, 0.35, 21.771], [3.871, 5.111, 14.403], [5.866, 5.816, 17.757], [9.368, 8.088, 23.527], [0.587, 7.821, 19.473], [3.977, 1.856, 18.057], [7.62, 4.132, 23.158], [4.494, 9.862, 18.731], [9.368, 5.282, 23.587], [5.124, 3.769, 15.181], [0.619, 4.131, 23.164], [2.31, 1.672, 19.949], [5.868, 2.842, 23.529], [5.519, 1.482, 16.21], [0.619, 0.348, 21.77], [0.621, 5.596, 21.771], [2.367, 2.841, 23.534], [9.371, 6.715, 22.058], [4.11, 8.126, 21.575], [2.081, 9.189, 19.218], [4.118, 5.6, 21.77], [7.7, 1.814, 17.746], [2.348, 6.816, 19.964], [3.738, 7.645, 11.552], [0.764, 4.231, 14.526], [1.218, 3.015, 15.711], [9.315, 1.818, 19.854], [3.802, 7.214, 14.086], [5.938, 9.404, 14.976], [7.112, 3.042, 15.656], [7.666, 10.05, 14.748], [3.956, 6.79, 17.954], [3.886, 0.285, 14.834], [5.694, 6.42, 15.776], [1.162, 3.639, 17.404], [5.031, 2.194, 12.174], [9.33, 5.637, 17.648], [9.403, 4.254, 18.859], [5.497, 7.719, 14.6], [10.372, 1.889, 15.357], [4.225, 2.844, 16.481], [9.32, 5.45, 15.904], [5.106, 6.587, 11.511]]}, "structure_after_r2SCAN": {"cell_angstrom": [10.5, 10.5, 29.0], "elements": "O O O O Si O O Si Si Si O O Si O O O O Si Si O O O O O Si Si O Si O O O O O Si Si Si O Si Si Si Si O O O O O O Si O O O O O O O O O O Si Si Si O O Si O O Si O O O Si O O O Hf O O Hf O O O Hf O O Hf O Hf Hf O O O O Hf Hf Hf O O O Hf Hf O O O O O O O Hf Hf Hf Hf O O Hf Hf O O O O Hf O O Hf Hf O Hf O Hf O O O Hf O O O O O O Hf O O O O O O O Al O O O Eu Al O Eu O O O Al O Al O Al O Al", "tags": "01001011111001110110111010011010100000000111001001101010000100000110111021211212122221222112111221122222221111111222111112112112121212122222121111111111111111111111", "positions_angstrom": [[6.782, 2.084, 7.648], [7.187, 8.078, 10.687], [2.41, 1.189, 8.446], [6.141, 0.869, 5.409], [9.451, 5.008, 14.209], [6.708, 7.78, 6.677], [2.788, 9.638, 12.994], [10.396, 1.953, 11.081], [10.042, 4.931, 9.91], [6.802, 8.788, 12.116], [2.814, 3.786, 12.79], [4.824, 8.987, 5.53], [7.979, 6.825, 7.095], [2.41, 2.463, 15.329], [5.015, 6.042, 9.869], [9.7, 7.854, 10.96], [10.348, 5.186, 8.331], [2.376, 0.473, 9.894], [8.474, 7.299, 10.023], [9.706, 1.882, 8.051], [1.377, 1.36, 10.819], [7.903, 9.143, 13.205], [8.576, 5.66, 10.194], [5.014, 4.557, 7.846], [5.198, 0.898, 11.186], [10.426, 5.354, 6.715], [1.465, 5.712, 6.263], [-0.028, 6.819, 11.979], [2.028, 9.426, 9.545], [2.702, 5.34, 8.541], [0.553, 5.684, 10.955], [10.083, 3.88, 6.159], [10.107, 3.389, 10.395], [9.359, 0.531, 8.885], [7.016, 2.098, 6.036], [4.957, 0.007, 6.137], [5.346, 5.989, 5.587], [6.513, 0.741, 8.506], [1.21, 9.049, 8.169], [5.143, 7.518, 6.197], [9.977, 2.309, 6.505], [5.831, 7.579, 12.736], [10.065, 1.9, 12.653], [9.428, 6.185, 13.086], [9.336, 6.486, 6.22], [7.905, 10.429, 8.524], [3.785, 0.46, 10.621], [2.366, 6.455, 7.414], [0.948, 1.643, 6.17], [5.872, 10.13, 11.924], [6.147, 1.296, 9.966], [7.331, 5.355, 7.284], [8.32, 10.103, 16.014], [8.602, 1.874, 5.696], [3.905, 3.683, 10.242], [1.222, 7.476, 7.959], [6.362, 3.542, 5.636], [3.753, 7.246, 7.06], [2.174, 0.802, 6.85], [2.677, 8.082, 12.731], [5.979, 4.816, 6.565], [10.334, 9.829, 8.444], [5.356, 10.391, 7.735], [4.13, 4.898, 9.162], [1.809, 9.721, 6.822], [1.154, 7.514, 12.813], [4.122, 3.641, 11.855], [3.577, 0.885, 6.029], [9.364, 0.882, 10.441], [4.886, 5.026, 12.383], [9.076, 2.169, 13.879], [8.545, 7.534, 8.415], [7.187, 5.702, 21.424], [0.039, 6.523, 17.651], [1.935, 6.822, 21.721], [1.939, 4.303, 19.286], [2.244, 5.416, 15.685], [8.937, 1.57, 21.722], [8.932, 6.993, 19.722], [7.184, 8.229, 21.232], [7.436, 6.789, 17.687], [3.685, 4.238, 22.821], [3.677, 2.981, 21.238], [5.435, 8.194, 23.184], [1.934, 1.573, 21.722], [7.67, 1.346, 14.059], [5.437, 6.82, 21.716], [3.684, 9.487, 22.819], [1.938, 5.388, 23.25], [0.182, 1.207, 17.769], [2.488, 10.257, 16.107], [0.182, 8.228, 21.234], [7.392, 8.202, 19.103], [2.102, 0.452, 17.842], [3.74, 3.366, 19.247], [5.438, 5.386, 23.244], [0.183, 2.979, 21.24], [6.841, 9.981, 18.359], [5.448, 0.801, 17.803], [5.436, 1.571, 21.72], [8.936, 2.943, 23.192], [1.933, 8.195, 23.19], [5.435, 0.135, 23.247], [1.936, 0.137, 23.248], [3.685, 0.456, 21.428], [7.185, 2.978, 21.236], [6.662, 4.344, 17.269], [1.91, 5.533, 17.62], [7.21, 3.337, 19.03], [0.22, 2.927, 19.003], [3.49, 8.224, 19.12], [9.224, 9.283, 18.693], [8.44, 3.727, 13.723], [0.185, 9.484, 22.819], [7.186, 9.483, 22.817], [8.936, 0.133, 23.249], [3.845, 4.39, 17.426], [5.455, 7.378, 19.37], [5.487, 1.884, 19.51], [8.749, 0.46, 17.665], [5.459, 4.502, 19.431], [7.186, 0.454, 21.43], [3.363, 5.168, 14.159], [5.441, 5.939, 17.58], [8.934, 8.192, 23.187], [0.142, 7.931, 19.14], [3.578, 1.964, 17.752], [7.187, 4.237, 22.817], [4.061, 9.985, 18.408], [8.934, 5.386, 23.246], [4.694, 3.974, 14.978], [0.186, 4.235, 22.823], [1.909, 1.761, 19.629], [5.434, 2.946, 23.188], [5.14, 1.655, 15.918], [0.186, 0.452, 21.429], [0.187, 5.701, 21.43], [1.934, 2.945, 23.194], [8.937, 6.82, 21.717], [3.677, 8.231, 21.234], [1.649, 9.254, 18.774], [3.684, 5.704, 21.429], [7.28, 1.926, 17.467], [1.902, 6.926, 19.627], [3.396, 7.46, 11.449], [0.405, 4.36, 14.279], [0.804, 3.169, 15.513], [8.89, 1.889, 19.556], [3.529, 7.292, 13.98], [5.642, 9.506, 14.798], [6.784, 3.259, 15.386], [7.369, 10.119, 14.568], [3.53, 6.909, 17.671], [3.552, 0.506, 14.456], [5.438, 6.572, 15.681], [0.745, 3.782, 17.183], [4.917, 2.195, 12.184], [8.891, 5.696, 17.401], [8.976, 4.323, 18.61], [5.203, 7.81, 14.487], [9.875, 2.118, 15.276], [3.831, 2.988, 16.232], [8.793, 5.321, 15.664], [4.882, 6.583, 11.486]]}, "run_times": ["melt and quench of 2 cells with the learned potential PET-MAD, 64 runs (164 atoms): 3,118 to 6,490 s each on 4 vCPUs (AMD EPYC).", "r²SCAN relaxation in VASP, 128 runs (164 atoms): 824 to 10,440 s each on 16 vCPUs (AMD EPYC, Intel Xeon).", "HSE06 single point in VASP, 4 runs (164 atoms): 1,146 to 2,116 s each on 16 vCPUs (AMD EPYC)."]}